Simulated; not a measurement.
{"material": "amorphous SiO₂/largely crystalline HfO₂ with an oxide layer of 75% Mo and 25% Pb", "family": "dipole layers between amorphous silica and largely crystalline hafnia", "design": {"dopant": "Mo", "codopant": "Pb", "share": 25}, "added_cations_1e14_per_cm2": {"Mo": 5.44, "Pb": 1.81}, "method": "Learned potentials made this structure. NEP89 quenched the two films, and PET-MAD relaxed them, and then, with every mass set to 25 u, melted the middle of the stack at 5000 K, held it at 3200 K for 4.5 ps, cooled it to 1400 K in 9 ps and then to 100 K, and relaxed it. r²SCAN at 500 eV (PAW, Γ point, dipole correction) then relaxed it for up to 12 steps, towards 0.12 eV/Å. Atoms tagged 0 stayed where the potentials put them, and those tagged 2 moved as one body. The undoped stacks' and crystalline oxides' values were calculated beforehand in the DFT code, with the same PAW files. A threshold shift is the vacuum step of a blank, which is the same stack with a layer of HfO₂, less this stack's.", "check_against_measurements": "This method missed its check: for six elements, differences between mean shifts were 0.32 V off, where 0.25 was allowed and predicting no change gives 0.44. That supports a large change's direction, and not its size. The other quantities are unchecked. No measured shift was compared for Mo. No measured shift was compared for Pb.", "limits": "There is no silicon channel, gate metal or fixed charge, and the layer was put at the interface by hand. The potentials have no explicit long-range electrostatics. PET-MAD's energies favour large dipoles more than r²SCAN's do, so it probably exaggerates differences between layers. The slab's free faces can set its gap. The melt's height is fixed by an assumed volume for each oxide, which the added thickness mostly repeats.", "note": "This is one small glass. Its step scatters from glass to glass by 0.6 to 1.2 V, depending on the layer, so only the mean of many is a prediction. A state's shares are as the DFT code divides it among the atoms, and another division would give other shares.", "zero_of_the_shifts": "The blank only adds HfO₂ to HfO₂, which should shift nothing, yet its vacuum step lies 0.26 ± 0.05 V from that of the stack with no layer, for an unknown cause. So the zero of these shifts is unsure by about that much, and those from the blank were mostly more negative than the measured ones.", "threshold_shift_of_all_cells_V": {"mean": -0.467, "standard_error": 0.072, "cells": 124, "mean_from_the_stack_with_no_layer": -0.209}, "r2SCAN": {"vacuum_step_hafnia_less_silica_eV": -0.677, "slab_gap_eV": 2.173, "highest_filled_state_shares": {"Si": 0.0, "O": 0.95, "Hf": 0.05, "Mo": 0.0, "Pb": 0.0}, "lowest_empty_state_shares": {"Si": 0.0, "O": 0.37, "Hf": 0.03, "Mo": 0.59, "Pb": 0.01}, "threshold_shift_V": -1.106, "largest_force_left_eV_per_angstrom": 0.067, "dopants": {"Mo": {"effective_coordination_number": 4.15, "oxygen_bond_angstrom": 1.798, "share_of_its_oxygens_on_Si": 0.17, "share_of_its_oxygens_on_Hf": 0.38}, "Pb": {"effective_coordination_number": 4.33, "oxygen_bond_angstrom": 2.45, "share_of_its_oxygens_on_Si": 0.11, "share_of_its_oxygens_on_Hf": 0.56}}, "Si_O_Si_bridges": 46, "oxygens_on_one_Si": 4, "O_O_bonds": 0}, "structure_from_the_learned_potentials": {"cell_angstrom": [10.5, 10.5, 31.0], "elements": "Si Si Si O O Si O Si O O O O O Si O Si O Si O O O Si O O Si O O O O O Si Si Si O Si Si O Si O O O O Si O Si O O O O O Si Si O O O Si Si O O O Si O O Si O O O O O O O O O O Hf O Hf Hf Hf O O Hf O O O O O O Hf Hf O Hf Hf O O Hf Hf O O Hf Hf Hf O O O Hf O Hf O Hf Hf O O O O O Hf O O Hf O O O O O O O O O O Hf O O O O O Hf O O Hf O O O Hf O O O O Mo O O O O O O O Mo Mo O Pb O Mo O O O O Mo O Pb Mo O O", "tags": "0111111110000101010111011111001000110011111001111100000000010000100101112111222211211221122121221212212121112212111211221111212112112221212222211111111111111111111111111111", "positions_angstrom": [[6.223, 4.49, 6.809], [6.003, 4.244, 9.874], [8.372, 2.623, 10.877], [3.864, 2.787, 12.519], [8.198, 8.871, 13.322], [1.7, 5.835, 10.614], [1.039, 5.04, 9.379], [8.376, 9.53, 14.794], [3.494, 7.956, 12.967], [4.187, 0.811, 6.158], [7.568, 8.087, 6.26], [6.368, 3.982, 8.336], [7.666, 4.291, 6.061], [4.092, 7.017, 11.767], [9.73, 7.758, 7.741], [4.523, 1.308, 12.31], [4.166, 2.169, 8.352], [7.404, 1.779, 13.616], [9.373, 4.705, 7.995], [8.481, 2.098, 12.417], [3.686, 0.157, 13.077], [2.666, 9.392, 13.028], [4.89, 8.663, 6.613], [8.124, 9.745, 18.216], [8.353, 8.972, 11.717], [6.43, 5.738, 10.162], [7.928, 7.593, 10.991], [7.27, 10.085, 11.134], [3.679, 10.112, 8.452], [10.27, 10.38, 7.468], [7.475, 0.121, 9.588], [9.988, 9.17, 8.482], [6.169, 7.696, 7.069], [6.127, 0.39, 8.633], [6.545, 7.306, 10.206], [3.719, 4.213, 11.769], [9.416, 6.224, 5.711], [9.2, 7.764, 6.206], [9.65, 3.501, 10.388], [2.144, 4.628, 11.634], [1.71, 9.368, 14.31], [9.914, 9.28, 11.364], [0.808, 8.68, 10.753], [8.571, 9.499, 9.159], [10.389, 3.931, 9.008], [5.334, 7.842, 11.151], [8.302, 1.494, 9.721], [6.932, 3.352, 10.845], [3.1, 6.704, 10.491], [8.029, 0.626, 14.597], [9.216, 4.729, 6.365], [3.746, 9.859, 6.832], [6.428, 7.874, 8.692], [5.076, 3.48, 6.203], [2.205, 9.547, 6.291], [0.645, 10.102, 6.135], [0.906, 2.618, 6.466], [0.977, 9.071, 9.102], [0.717, 1.18, 5.663], [4.462, 4.026, 10.32], [3.995, 2.358, 6.732], [5.842, 6.102, 6.77], [2.51, 2.918, 6.34], [4.596, 0.791, 9.114], [4.539, 0.952, 10.713], [0.59, 2.769, 8.086], [10.373, 3.712, 5.789], [1.966, 9.443, 11.561], [10.183, 8.895, 5.44], [0.768, 3.66, 17.281], [5.996, 1.32, 12.969], [4.433, 5.55, 12.429], [9.841, 4.611, 23.738], [0.504, 1.06, 16.008], [4.7, 4.219, 19.173], [2.751, 9.042, 21.229], [1.092, 0.476, 24.031], [6.341, 8.384, 25.128], [2.837, 3.138, 25.13], [6.341, 9.858, 23.738], [4.612, 6.05, 22.004], [8.104, 9.789, 20.315], [6.341, 1.886, 23.545], [1.036, 0.558, 21.916], [4.582, 10.131, 18.329], [4.589, 1.841, 25.503], [1.091, 1.846, 25.503], [8.262, 3.185, 21.394], [6.204, 7.073, 21.254], [9.841, 3.14, 25.13], [2.842, 9.861, 23.744], [9.944, 1.934, 21.435], [6.338, 3.137, 25.13], [6.527, 3.118, 19.576], [1.091, 7.094, 25.504], [9.844, 8.389, 25.132], [6.34, 1.982, 21.31], [2.841, 1.888, 23.545], [6.375, 9.069, 21.276], [4.591, 0.474, 24.03], [4.589, 5.723, 24.023], [10.009, 6.837, 21.174], [6.344, 7.135, 23.541], [7.746, 7.756, 19.628], [8.087, 1.842, 25.501], [1.103, 9.771, 20.128], [9.243, 4.632, 15.729], [2.724, 1.992, 21.378], [8.092, 7.091, 25.497], [1.09, 5.728, 24.027], [4.538, 9.787, 20.356], [1.087, 4.288, 25.556], [8.066, 0.681, 21.911], [9.818, 0.653, 19.901], [4.087, 2.396, 18.256], [4.59, 4.282, 25.551], [7.963, 4.618, 20.04], [1.155, 6.049, 21.929], [9.847, 1.89, 23.546], [2.842, 8.387, 25.13], [8.755, 3.757, 18.295], [6.177, 5.554, 19.813], [5.905, 7.634, 17.653], [6.471, 0.616, 19.852], [8.089, 4.284, 25.552], [2.92, 10.283, 16.303], [9.843, 9.861, 23.743], [8.101, 6.035, 21.742], [9.863, 8.818, 20.962], [6.34, 4.608, 23.738], [2.922, 6.991, 21.318], [1.07, 3.023, 21.09], [4.592, 7.089, 25.497], [2.84, 7.138, 23.543], [9.852, 7.14, 23.544], [0.62, 6.205, 17.211], [8.09, 5.723, 24.026], [4.565, 7.785, 20.161], [2.838, 4.61, 23.741], [8.091, 0.473, 24.03], [4.593, 9.531, 25.555], [8.09, 9.533, 25.556], [1.093, 9.536, 25.56], [2.283, 6.594, 18.224], [8.491, 6.53, 17.347], [4.634, 0.728, 21.874], [0.701, 7.065, 11.026], [9.854, 9.265, 15.43], [7.573, 8.014, 17.725], [1.76, 4.572, 14.844], [7.12, 3.114, 14.53], [5.483, 1.099, 16.21], [3.166, 7.701, 17.006], [1.364, 7.604, 19.785], [6.032, 4.13, 17.223], [7.407, 8.802, 15.878], [5.997, 4.337, 15.459], [9.784, 4.937, 17.285], [0.892, 9.61, 17.878], [7.427, 1.711, 17.839], [4.366, 4.035, 15.049], [2.302, 3.821, 16.247], [9.699, 5.626, 19.639], [6.225, 6.018, 15.125], [4.376, 3.133, 20.908], [2.853, 2.177, 15.967], [4.067, 0.937, 17.186], [3.314, 4.862, 17.413], [4.732, 8.137, 15.596], [0.983, 9.967, 16.105], [3.202, 5.55, 19.773], [2.681, 0.643, 19.884]]}, "structure_after_r2SCAN": {"cell_angstrom": [10.5, 10.5, 31.0], "elements": "Si Si Si O O Si O Si O O O O O Si O Si O Si O O O Si O O Si O O O O O Si Si Si O Si Si O Si O O O O Si O Si O O O O O Si Si O O O Si Si O O O Si O O Si O O O O O O O O O O Hf O Hf Hf Hf O O Hf O O O O O O Hf Hf O Hf Hf O O Hf Hf O O Hf Hf Hf O O O Hf O Hf O Hf Hf O O O O O Hf O O Hf O O O O O O O O O O Hf O O O O O Hf O O Hf O O O Hf O O O O Mo O O O O O O O Mo Mo O Pb O Mo O O O O Mo O Pb Mo O O", "tags": "0111111110000101010111011111001000110011111001111100000000010000100101112111222211211221122121221212212121112212111211221111212112112221212222211111111111111111111111111111", "positions_angstrom": [[6.223, 4.49, 6.809], [6.022, 4.251, 9.872], [8.387, 2.618, 10.816], [3.872, 2.8, 12.485], [8.249, 8.968, 13.25], [1.71, 5.851, 10.58], [1.034, 5.059, 9.352], [8.455, 9.659, 14.69], [3.515, 7.965, 12.908], [4.187, 0.811, 6.158], [7.568, 8.087, 6.26], [6.368, 3.982, 8.336], [7.666, 4.291, 6.061], [4.109, 7.018, 11.718], [9.73, 7.758, 7.741], [4.568, 1.339, 12.29], [4.166, 2.169, 8.352], [7.462, 1.861, 13.535], [9.373, 4.705, 7.995], [8.544, 2.074, 12.33], [3.761, 0.159, 13.045], [2.728, 9.413, 12.947], [4.89, 8.663, 6.613], [8.315, 9.864, 17.939], [8.385, 9.024, 11.654], [6.501, 5.727, 10.176], [7.959, 7.627, 10.967], [7.286, 10.132, 11.099], [3.679, 10.112, 8.452], [10.27, 10.38, 7.468], [7.485, 0.144, 9.553], [9.988, 9.17, 8.482], [6.169, 7.696, 7.069], [6.127, 0.39, 8.633], [6.58, 7.3, 10.197], [3.722, 4.222, 11.734], [9.416, 6.224, 5.711], [9.2, 7.764, 6.206], [9.662, 3.517, 10.383], [2.153, 4.632, 11.58], [1.759, 9.409, 14.214], [9.952, 9.322, 11.329], [0.836, 8.7, 10.737], [8.571, 9.499, 9.159], [10.389, 3.931, 9.008], [5.361, 7.836, 11.126], [8.324, 1.516, 9.636], [6.937, 3.325, 10.822], [3.117, 6.708, 10.441], [8.115, 0.755, 14.538], [9.216, 4.729, 6.365], [3.746, 9.859, 6.832], [6.428, 7.874, 8.692], [5.076, 3.48, 6.203], [2.205, 9.547, 6.291], [0.645, 10.102, 6.135], [0.906, 2.618, 6.466], [0.977, 9.071, 9.102], [0.717, 1.18, 5.663], [4.477, 4.045, 10.292], [3.995, 2.358, 6.732], [5.842, 6.102, 6.77], [2.51, 2.918, 6.34], [4.596, 0.791, 9.114], [4.556, 0.966, 10.703], [0.59, 2.769, 8.086], [10.373, 3.712, 5.789], [2.014, 9.479, 11.496], [10.183, 8.895, 5.44], [0.92, 3.803, 16.908], [6.044, 1.378, 12.928], [4.442, 5.558, 12.381], [10.119, 4.77, 23.4], [0.599, 1.209, 15.803], [4.927, 4.416, 18.877], [3.011, 9.201, 20.887], [1.37, 0.636, 23.693], [6.619, 8.544, 24.79], [3.115, 3.297, 24.792], [6.619, 10.018, 23.401], [4.875, 6.186, 21.671], [8.38, 9.946, 20.013], [6.618, 2.045, 23.207], [1.307, 0.717, 21.58], [4.868, 10.312, 17.985], [4.867, 2.001, 25.165], [1.369, 2.006, 25.165], [8.54, 3.335, 21.006], [6.476, 7.223, 20.965], [10.118, 3.299, 24.792], [3.12, 10.02, 23.407], [10.212, 2.105, 21.105], [6.616, 3.296, 24.792], [6.745, 3.287, 19.246], [1.369, 7.254, 25.166], [10.122, 8.548, 24.794], [6.595, 2.151, 20.981], [3.119, 2.048, 23.207], [6.653, 9.226, 20.943], [4.868, 0.634, 23.692], [4.866, 5.882, 23.686], [10.289, 6.974, 20.827], [6.622, 7.294, 23.203], [8.023, 7.869, 19.351], [8.364, 2.001, 25.164], [1.341, 9.922, 19.837], [9.466, 4.853, 15.283], [2.986, 2.127, 21.037], [8.37, 7.251, 25.159], [1.368, 5.887, 23.69], [4.809, 9.935, 20.014], [1.365, 4.448, 25.219], [8.333, 0.844, 21.58], [10.064, 0.818, 19.581], [4.255, 2.598, 17.954], [4.867, 4.442, 25.213], [8.212, 4.776, 19.675], [1.423, 6.183, 21.599], [10.125, 2.05, 23.209], [3.119, 8.546, 24.792], [8.886, 3.961, 17.855], [6.425, 5.718, 19.516], [6.071, 7.69, 17.453], [6.735, 0.789, 19.531], [8.367, 4.443, 25.215], [3.008, 10.473, 16.127], [10.121, 10.02, 23.406], [8.373, 6.167, 21.406], [10.107, 8.969, 20.666], [6.618, 4.768, 23.4], [3.187, 7.151, 21.013], [1.344, 3.169, 20.743], [4.87, 7.249, 25.159], [3.117, 7.297, 23.205], [10.129, 7.3, 23.206], [0.78, 6.384, 16.832], [8.367, 5.882, 23.688], [4.838, 7.945, 19.881], [3.116, 4.77, 23.404], [8.368, 0.632, 23.692], [4.871, 9.691, 25.217], [8.367, 9.692, 25.218], [1.371, 9.696, 25.222], [2.4, 6.708, 17.949], [8.664, 6.674, 17.008], [4.895, 0.875, 21.528], [0.734, 7.088, 11.022], [9.918, 9.394, 15.334], [7.735, 8.11, 17.494], [1.927, 4.711, 14.48], [7.235, 3.253, 14.358], [5.589, 1.32, 15.896], [3.315, 7.905, 16.861], [1.552, 7.738, 19.52], [6.155, 4.441, 16.97], [7.427, 8.949, 15.71], [6.138, 4.553, 15.205], [9.971, 5.093, 16.863], [1.022, 9.741, 17.689], [7.619, 1.792, 17.519], [4.5, 4.229, 14.827], [2.473, 3.977, 15.893], [9.973, 5.746, 19.288], [6.383, 6.204, 14.773], [4.621, 3.287, 20.591], [3.005, 2.325, 15.63], [4.215, 1.129, 16.919], [3.426, 5.022, 17.095], [4.892, 8.349, 15.461], [1.078, 10.117, 15.932], [3.436, 5.728, 19.462], [2.928, 0.792, 19.516]]}, "run_times": ["melt and quench of 2 cells with the learned potential PET-MAD, 64 runs (172 atoms): 2,298 to 9,386 s each on 4 vCPUs (AMD EPYC, Intel Xeon).", "r²SCAN relaxation, 128 runs (172 atoms): 112 to 1,208 s each on 16 vCPUs (AMD EPYC, Intel Xeon).", "HSE06 single point, 4 runs (172 atoms): 526 to 946 s each on 16 vCPUs (AMD EPYC, Intel Xeon)."]}